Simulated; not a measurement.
{"formula": "MgRhIrSi", "space_group": "F-43m", "property": "relaxed structure and formation energy", "method": {"name": "r²SCAN", "program": "our DFT code", "known_error": "On alloys and other crystals with few anions or none in our tests, it missed measured formation enthalpies by 0.05 eV per atom and volumes by 1.5% on average. Its competing phases and elements may have used any of our builds. Put on one zero, their energies agreed within 0.13 meV per atom in nine of ten, but about one magnetic run in fifty ended in another state."}, "notes": ["A learned potential took the relaxation's first steps, and DFT finished it. No distortion of lower symmetry was looked for, except any that an order of spins or orbitals brings, so the crystal may be unstable against one.", "The values with spin–orbit coupling rest on a further run, with no atom moved. All the others leave it out. In our tests on six compounds, our DFT code and VASP differed by 0.01 eV per atom on average in the coupling's effect on the formation energy.", "The hull is built from a list of measured and predicted phases of these elements, in the same method. Most of those were relaxed by a learned potential and then loosely by DFT, which in a few left the potential's cell as it was.", "In our tests the cohesive energies of 22 transition metals missed by 0.4 eV per atom on average, and a compound carries its elements' errors in proportion.", "The states at the Fermi level are averaged over about 0.1 eV.", "The formation energy is relative to hcp Mg, fcc Rh, fcc Ir and diamond Si.", "Our list of phases has no other structure of this formula, so none was compared."], "structure": {"cell": {"a": 5.966}, "sites": [["Mg", "4a", 0, 0, 0], ["Rh", "4c", 0.25, 0.25, 0.25], ["Ir", "4d", 0.75, 0.75, 0.75], ["Si", "4b", 0.5, 0.5, 0.5]], "relaxed_in": "r²SCAN", "before_relaxation": {"source": "a calculated one from the Alexandria database", "space_group": "F-43m", "cell": {"a": 6.023}, "sites": [["Mg", "4a", 0, 0, 0], ["Rh", "4c", 0.25, 0.25, 0.25], ["Ir", "4d", 0.75, 0.75, 0.75], ["Si", "4b", 0.5, 0.5, 0.5]]}}, "values": {"formation_energy_eV_per_atom": -0.699, "energy_above_hull_meV_per_atom": 38, "cohesive_energy_eV_per_atom": 5.43, "band_gap_eV": 0.0, "states_at_fermi_level_per_eV_per_atom": 0.33, "unenhanced_sommerfeld_coefficient_mJ_per_K2_per_mol_of_atoms": 0.77, "density_g_per_cm3": 10.87, "volume_Å3_per_atom": 13.27, "magnetic_order": "none", "formation_energy_with_spin_orbit_eV_per_atom": -0.683, "band_gap_with_spin_orbit_eV": 0.0, "states_at_fermi_level_with_spin_orbit_per_eV_per_atom": 0.33, "dimensions_of_bonding": 3, "is_polar": false, "nearest_neighbours_Å": {"Mg–Ir": 2.58, "Mg–Rh": 2.58, "Rh–Si": 2.58}, "neighbours": {"Mg": "4 Rh at 2.58 Å, 4 Ir at 2.58 Å and 6 Si at 2.98 Å", "Rh": "4 Si at 2.58 Å, 4 Mg at 2.58 Å and 6 Ir at 2.98 Å", "Ir": "4 Mg at 2.58 Å, 4 Si at 2.58 Å and 6 Rh at 2.98 Å", "Si": "4 Rh at 2.58 Å, 4 Ir at 2.58 Å and 6 Mg at 2.98 Å"}, "lowest_mixture_of_other_formulas": [{"formula": "Mg2Rh3Si", "space_group": "Cmmm", "share_of_atoms": 0.5, "formation_energy_eV_per_atom": -0.768, "structure_is_from": "Alexandria"}, {"formula": "Mg4Ir13Si9", "space_group": "Pmmn", "share_of_atoms": 0.464, "formation_energy_eV_per_atom": -0.713, "structure_is_by_analogy": true}, {"formula": "Mg2Ir3Si", "space_group": "Cmmm", "share_of_atoms": 0.036, "formation_energy_eV_per_atom": -0.611, "structure_is_by_analogy": true}], "energy_above_that_mixture_meV_per_atom": 38}, "notes_on_the_results": {"notes": ["No lower state came from starting with parallel spins."]}, "run_times": {"relaxation_and_ground_state": ["The learned potential PET-MAD, first guess at the structure, which DFT may not use (4 atoms): 16 s on 4 vCPUs (AMD EPYC).", "Our DFT code, r²SCAN single point, 4 runs (4 atoms): from 4 s (9×9×9 k-mesh, light settings) to 7 s (9×9×9 k-mesh, spin-polarised, light settings) on 4 vCPUs, summing to 23 s.", "Our DFT code, r²SCAN relaxation, 2 runs (4 atoms): 8 s (9×9×9 k-mesh, 5 steps) and 13 s (16×16×16 k-mesh, 4 steps) on 4 vCPUs (AMD EPYC).", "Our DFT code, r²SCAN single point with band energies (4 atoms, 1,024 k-points, bands at 145 k-points): 12 s on 4 vCPUs (Intel Xeon).", "Our DFT code, r²SCAN single point with density of states (4 atoms, 14×14×14 k-mesh): 10 s on 4 vCPUs (AMD EPYC).", "Our DFT code, r²SCAN+SOC single point with density of states (4 atoms, 14×14×14 k-mesh): 10 s on 16 vCPUs (AMD EPYC).", "Together these used 8.1 vCPU-minutes."]}}